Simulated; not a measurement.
{"formula": "NaZnP", "space_group": "P4/nmm", "property": "electric field gradients and quadrupole couplings", "method": {"name": "r²SCAN", "program": "dft", "known_error": "In our tests on 74 crystals, 83 quadrupole couplings of various elements lay typically 10% from the measured ones, and within 25% four times in five, though small ones can be far off."}, "notes": ["The gradients are for atoms at rest. Vzz is the tensor's principal value of largest size. A coupling is the size of eQVzz/h, for the isotope's tabulated quadrupole moment Q (Stone, IAEA, INDC(NDS)-0833, 2021).", "The remaining notes are on the crystal's structure and ground state.", "A real form can lie above another if it is made at high pressure or temperature. DFT can also misrank two forms, as r²SCAN puts rutile above anatase, and hcp Co above bcc.", "The gap in r²SCAN is typically 20 to 30% too narrow, by our tests."], "caution": "The crystal's structure or ground state is in some doubt; see the notes after the results.", "structure": {"origin_choice": 2, "cell": {"a": 4.03, "c": 6.864}, "sites": [["Na", "2c", 0.25, 0.25, 0.3552], ["Zn", "2a", 0.75, 0.25, 0], ["P", "2c", 0.25, 0.25, 0.7886]], "relaxed_in": "r²SCAN", "starting_structure": "a calculated one from the Materials Project"}, "values": {"sites": {"Na": {"Vzz_1e21_V_per_m2": -0.064, "asymmetry": 0.0, "Vzz_axis": "along c (towards a neighbouring P)", "isotope": "23Na", "quadrupole_coupling_size_MHz": 0.16, "highest_NQR_line_MHz": 0.08}, "Zn": {"Vzz_1e21_V_per_m2": -0.69, "asymmetry": 0.0, "isotope": "67Zn", "quadrupole_coupling_size_MHz": 2.04, "highest_NQR_line_MHz": 0.612}, "P": {"Vzz_1e21_V_per_m2": 0.062, "asymmetry": 0.0}}}, "ground_state": {"method": "r²SCAN", "program": "dft", "energy_above_hull_meV_per_atom": 21, "magnetic_order": "none"}, "notes_on_the_results": {"notes": ["The remaining notes are on the crystal's structure and ground state.", "The crystal lies 21 meV per atom above another structure of this formula, one built by analogy with a form of KZnP, in space group P6_3/mmc."]}, "run_times": {"this_property": ["r²SCAN single point with electric field gradients (6 atoms, 384 k-points): 5 s on 4 vCPUs (AMD EPYC)."]}}